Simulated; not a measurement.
{"formula": "Sr9Pb3N2", "space_group": "P-3m1", "property": "magnetic ground state among collinear orders", "method": {"name": "r²SCAN", "program": "dft", "known_error": "On metals with no moment on V to Ni or in an f shell in our tests, it told rightly whether a magnet has a net moment or is an antiferromagnet in 4 of 7, gave moments to 7 of 18 that have no magnetic order, and made weak magnets' moments several times too large. Its competing phases and elements may have used any of our builds. Put on one zero, their energies agreed within 0.13 meV per atom in nine of ten, but about one magnetic run in fifty ended in another state."}, "notes": ["The values with spin–orbit coupling rest on a further run, with no atom moved and the spins started along c. All the others leave it out.", "The polarisation is averaged over about 0.1 eV.", "r²SCAN can give a metal moments that are too large, or that the real one lacks, and can choose the wrong order."], "caution": "Some of these results are doubtful; see the notes after them.", "values": {"magnetic_order": "ferromagnetic", "kind_of_order_is_decided_in_this_method": true, "net_moment_μB_per_formula_unit": 0.86, "magnetisation_T": 0.023, "spin_polarisation_at_fermi_level_percent": 19, "with_spin_orbit": {"net_spin_moment_μB_per_formula_unit": 0.93}, "without_it_on_the_same_k_points": {"net_spin_moment_μB_per_formula_unit": 0.76}, "list_of_orders": [{"order": "parallel spins", "energy_meV_per_magnetic_atom": 0}, {"order": "no moments", "energy_meV_per_magnetic_atom": 25}]}, "structure": {"cell": {"a": 7.481, "c": 9.189}, "sites": [["Sr", "3e", 0.5, 0, 0], ["Sr", "6i", 0.1749, 0.8251, 0.3213], ["Pb", "1a", 0, 0, 0], ["Pb", "2d", "1/3", "2/3", 0.6629], ["N", "2d", "1/3", "2/3", 0.1706]], "relaxed_in": "r²SCAN", "starting_structure": "a calculated one from the Alexandria database"}, "ground_state": {"method": "r²SCAN", "program": "dft", "energy_above_hull_meV_per_atom": 0}, "notes_on_the_results": {"notes": ["By their coarse meshes of k-points, the list's energies can be several meV off.", "The moment lies between the atoms.", "This is the lowest state found from seven collinear starts. The list's distances and energies, per magnetic atom, are from rougher runs with fewer k-points, on the structure relaxed from parallel spins. With the two compared states relaxed and with the full k-points, the best other state lies 22 meV per magnetic atom higher. Most of the moment lies outside the spheres of the atoms that count as magnetic, so these energies aren't couplings between those atoms' spins. The atoms that count as magnetic here are 2/3 of the Sr and all of the N.", "Spin–orbit coupling takes the ground state's density of states at the Fermi level from 0.47 to 0.34 per eV per atom."]}}